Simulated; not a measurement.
{"formula": "C11H17ClPd", "space_group": "P-1", "property": "band gap", "method": {"name": "HSE06, without phonons or spin–orbit coupling, but for the values that name the coupling", "program": "dft", "known_error": "In our tests on crystals of molecules or rare-gas atoms, HSE06's gap was 2 to 4.6 eV narrower than our G₀W₀'s and 3.8 narrower than one measured band gap, though 0.3 above one edge of absorption."}, "notes": ["If this gap lies between the filled and the empty d levels of Pd, excitations within that shell can absorb light far below it.", "HSE06's band edges were sought on its k-mesh, at points where the ground state's bands lie at or near their edges, and where its own levels pointed to a narrower gap. So a place that symmetry doesn't fix is usually taken from those bands, and is only rough.", "Coordinates of k are in the reciprocal axes of the conventional cell."], "structure": {"cell": {"a": 6.565, "b": 7.286, "c": 10.968, "alpha": 81.36, "beta": 73.94, "gamma": 89.95}, "sites": [["Pd", "2i", 0.1625, 0.055, 0.1019], ["C", "2i", 0.0413, 0.6412, 0.7438], ["C", "2i", 0.1643, 0.2626, 0.2249], ["C", "2i", 0.2176, 0.7299, 0.3827], ["C", "2i", 0.224, 0.1576, 0.3381], ["C", "2i", 0.3144, 0.3094, 0.106], ["C", "2i", 0.3387, 0.7247, 0.242], ["C", "2i", 0.3808, 0.9308, 0.1848], ["C", "2i", 0.386, 0.8566, 0.4062], ["C", "2i", 0.4015, 0.0247, 0.2996], ["C", "2i", 0.4131, 0.2548, 0.6317], ["C", "2i", 0.4473, 0.3488, 0.7431], ["H", "2i", 0.0338, 0.541, 0.6796], ["H", "2i", 0.0741, 0.5657, 0.8291], ["H", "2i", 0.0622, 0.79, 0.3945], ["H", "2i", 0.0818, 0.0797, 0.4015], ["H", "2i", 0.1736, 0.7396, 0.6928], ["H", "2i", 0.1979, 0.5933, 0.4429], ["H", "2i", 0.2661, 0.6432, 0.1888], ["H", "2i", 0.2653, 0.2572, 0.3945], ["H", "2i", 0.2776, 0.4132, 0.0341], ["H", "2i", 0.2687, 0.1649, 0.6618], ["H", "2i", 0.3182, 0.3144, 0.8312], ["H", "2i", 0.3524, 0.8958, 0.5019], ["H", "2i", 0.4008, 0.3584, 0.551], ["H", "2i", 0.4608, 0.5003, 0.7173], ["H", "2i", 0.4441, 0.9008, 0.7252], ["H", "2i", 0.4812, 0.2824, 0.0931], ["H", "2i", 0.4757, 0.048, 0.8966], ["Cl", "2i", 0.0942, 0.7906, 0.0121]], "relaxed_in": "r²SCAN+rVV10", "starting_structure": "a measured one from the Crystallography Open Database"}, "values": {"band_gap_eV": 4.24, "gap_type": "indirect", "valence_top_at": "zone-boundary point k = (0.5, −0.5, 0)", "conduction_bottom_at": "zone-boundary point k = (0, 0.5, 0)", "least_direct_gap_eV": 4.28, "least_direct_gap_at": "near k = (−0.14, 0.43, 0.28)", "band_gap_with_spin_orbit_eV": 4.22}, "ground_state": {"method": "r²SCAN+rVV10", "program": "dft", "energy_above_hull_meV_per_atom": 97, "band_gap_eV": 3.17, "magnetic_order": "none"}, "notes_on_the_results": {"notes": ["The gap with spin–orbit coupling is HSE06's, less the 0.02 eV that the coupling takes from the gap in r²SCAN on this structure."]}, "run_times": {"this_property": ["HSE06 single point with band energies (60 atoms, 12 k-points, bands at 7 k-points): 38 s on 16 vCPUs (Intel Xeon).", "r²SCAN single point, 2 runs (60 atoms): 6 s (24 k-points) and 12 s (90 k-points) on 16 vCPUs.", "r²SCAN single point with band energies, 3 runs (60 atoms, 24 k-points): from 7 s (bands at 15 k-points) to 35 s (bands at 109 k-points) on 16 vCPUs, summing to 75 s.", "r²SCAN+SOC single point with band energies (60 atoms, 24 k-points, with a search for the band edges over many further k-points): 45 s on 16 vCPUs (Intel Xeon).", "Together these used 47 vCPU-minutes.", "Of these, the runs added for a study of the band edges with spin–orbit coupling (methods run: r²SCAN, r²SCAN+SOC) used 37 vCPU-minutes.", "A calculation may also rest on runs that weren't added for it."]}}